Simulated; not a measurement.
{"formula": "PrFe2Ge2", "space_group": "I4/mmm", "property": "Bader charges", "method": {"name": "r²SCAN, with Bader's analysis of the density", "program": "our DFT code", "known_error": "In our tests on ten compounds of lanthanides with 4f in the core, our DFT code's charge on the lanthanide was 0.03 to 0.08 e higher than VASP's, and no other element's differed by more."}, "notes": ["A Bader charge is not an oxidation state: in a salt it's usually smaller, and in an alloy it also counts how the atoms share the space.", "Our own script averages the atoms' charges, and gives any maximum of the density on a bond between two like atoms of a non-metal or metalloid to those atoms.", "Electrons between the atoms, as in an electride, count as an atom's unless the density has a maximum there.", "The remaining notes are on the crystal's structure and ground state.", "Pr is calculated as trivalent, with its 4f electrons held in the core, so their moment and levels are left out. Its PAW file is pslibrary's, regenerated with an added f projector that was set by agreement with VASP.", "r²SCAN puts the magnetic metals Cr, Fe and Co too low in energy beside many of their compounds, so one that has been made can seem unstable, most of all where that element is among its competing phases.", "r²SCAN can give a metal moments that are too large, or that the real one lacks, and can choose the wrong order."], "values": {"mean_charges_e": {"Pr": 1.5, "Fe": 0.19, "Ge": -0.94}, "mean_basin_volumes_Å3": {"Pr": 19.9, "Fe": 14.1, "Ge": 20.5}}, "structure": {"cell": {"a": 4.034, "c": 10.953}, "sites": [["Pr", "2a", 0, 0, 0], ["Fe", "4d", 0, 0.5, 0.25], ["Ge", "4e", 0, 0, 0.381]], "relaxed_in": "r²SCAN", "starting_structure": "a measured one from the Crystallography Open Database"}, "ground_state": {"method": "r²SCAN", "program": "our DFT code", "energy_above_hull_meV_per_atom": 19, "magnetic_order_without_4f_moments": "ferromagnetic"}, "run_times": {"this_property": ["Our DFT code, r²SCAN single point with Bader charges (5 atoms, 1,152 k-points, spin-polarised): 34 s on 4 vCPUs (AMD EPYC)."]}}